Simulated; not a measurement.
{"formula": "Ge8Te7Se", "space_group": "R3m", "property": "point defect", "of": {"defect": "N on Te's site", "site": ["Te", "3a", 0, 0, 0.2663]}, "method": {"name": "HSE06 supercell at one k-point, with the atoms held where r²SCAN+rVV10 left them after a search in PBEsol, and corrected for its size", "program": "VASP 6.6.1, with our DFT code for the band gap and the permittivities, and pydefect 0.10.1 for the correction", "known_error": "Only two deep acceptors' levels were checked, which were 0.06 and 0.13 eV deeper than measured."}, "notes": ["Only the nearest neighbours are listed, so longer bonds may be left out.", "A shallow level's depth isn't the hybrid's own, since the model takes its mass and permittivity from the study in r²SCAN."], "caution": "Some of these results are doubtful; see the notes after them.", "values": {"host_band_gap_eV": 0.62, "stable_charges": [0, -1], "transition_levels": [{"charges": "0/-1", "above_valence_band_eV": 0.0, "below_conduction_band_eV": 0.62, "kind": "shallow acceptor"}]}, "structure": {"cell": {"a": 8.284, "c": 21.624}, "sites": [["Ge", "3a", 0, 0, 0], ["Ge", "3a", 0, 0, 0.4993], ["Ge", "9b", 0.1585, 0.8415, 0.8318], ["Ge", "9b", 0.1654, 0.8346, 0.334], ["Te", "3a", 0, 0, 0.2663], ["Te", "9b", 0.1665, 0.8335, 0.0991], ["Te", "9b", 0.1666, 0.8334, 0.5991], ["Se", "3a", 0, 0, 0.7716]], "relaxed_in": "r²SCAN+rVV10", "starting_structure": "an ordered model of a disordered alloy, made by putting other elements into a structure from the Materials Project or the Crystallography Open Database and relaxing it with the learned potential PET-OMat"}, "ground_state": {"method": "r²SCAN+rVV10", "program": "our DFT code", "energy_above_hull_meV_per_atom": 37, "magnetic_order": "none"}, "notes_on_the_results": {"notes": ["Charges from +1 to −1 were calculated, in a supercell of 64 atoms whose images lie 12.0 Å apart. There, at one mean-value k-point, away from Γ, VASP relaxed seven defect structures with PBEsol, and then, with r²SCAN+rVV10, the best at each charge that the defect held. A relaxation stops, often at its first step in the second functional, once it is predicted to gain under 4 meV more in the first or 8 meV in the second, and that gain is counted. One that runs out of steps may have up to 50 meV left. The size correction (after Kumagai and Oba) uses a static permittivity of 32 to 88 by axis, from our DFT code's perturbation theory with r²SCAN. That functional gives this crystal a direct gap of only 0.50 eV, so the permittivity is a rough one, from a coarse k-mesh that avoids the points of high symmetry. Of three sites it is on the one that is lowest at a charge of −1, by 0.08 and 0.10 eV in PBEsol. Its other charges were started only there, and on another site its levels may differ.", "VASP then ran HSE06 on two of the defect's structures and on the perfect cell, with the atoms held. Those are the states that were stable in r²SCAN or might become so, and the hybrid hasn't tested any other charge. The valence-band top is the perfect cell's highest level, moved by r²SCAN's step from its k-point to the true top, and the gap of 0.6 eV is HSE06's by our DFT code. These values leave out spin–orbit coupling, which narrows the ground state's gap by 0.08 eV.", "As the Fermi level rises through the gap, the defect's charge goes from 0 to −1. (0/−1) is shallow: no deeper state of its hole was found, and a hydrogen-like model with a calculated band mass of 0.2 free-electron masses binds it by under 0.01 eV. No positive state was found to be stable in the gap.", "Counting from the valence-band top, the study from r²SCAN+rVV10's energies, in the same gap, has (0/−1) shallow, under 0.01 eV from the valence-band top by a hydrogen-like model.", "At a charge of −1, it has 3 Ge at 1.94 Å, where Te had 6 Ge at 2.79 to 3.33 Å, and lies 0.7 Å off the site, and 3 Ge atoms have moved 0.7 to 0.8 Å towards the defect's site.", "In HSE06 some of the charge is in a band at a charge of 0, so that state is left out.", "These further numbers aren't settled. A state at a charge of 0 isn't counted, since some of the charge is in a band. If it is counted, then by HSE06's own states, at 0 and −1, (0/−1) lies 0.71 eV inside the valence band. The energy of so spread a hole depends on the cell. At its one k-point, the perfect crystal's highest filled level lies 0.07 eV below the valence-band top, and the hole gains up to 0.08 eV by exchange with itself.", "The remaining notes are on the crystal's structure and ground state.", "In r²SCAN+rVV10, a gap as narrow as this crystal's is often half the real one, or less."]}, "run_times": {"this_property": ["Our DFT code, r²SCAN single point (16 atoms, 3×3×3 k-mesh): 13 s on 4 vCPUs (Intel Xeon 6975P-C).", "Our DFT code, r²SCAN single point (16 atoms, 98 k-points): 8 s on 16 vCPUs (AMD EPYC).", "Our DFT code, r²SCAN single point with band energies (16 atoms, 4×4×4 k-mesh, bands at 51 k-points): 17 s on 16 vCPUs (AMD EPYC).", "Our DFT code, r²SCAN single point with band energies, 4 runs (16 atoms, 4×4×4 k-mesh): from 19 s (bands at 4 k-points) to 55 s (bands at 25 k-points) on 4 vCPUs (Intel Xeon), summing to 2.6 min.", "Our DFT code, HSE06 single point with band energies (16 atoms, 50 k-points, bands at 3 k-points): 10 min on 16 vCPUs (Intel Xeon).", "Our DFT code, r²SCAN DFPT permittivity and Born charges with their ground state (16 atoms, 25 k-points): 45 min on 4 vCPUs (Intel Xeon Platinum 8488C).", "Our DFT code, r²SCAN DFPT Γ-point phonons with their ground state (16 atoms, 25 k-points): 39 min on 16 vCPUs (Intel Xeon).", "pydefect, finite-size charge corrections, 7 runs: 3 s each on 4 vCPUs (AMD EPYC), summing to 21 s.", "Its runs, timed or not, include those on the perfect crystal, and the semilocal search for the defect's structures."]}}